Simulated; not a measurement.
{"material": "amorphous SiO₂/largely crystalline HfO₂ with an oxide layer of 75% Ge and 25% Y", "family": "dipole layers between amorphous silica and largely crystalline hafnia", "design": {"dopant": "Ge", "codopant": "Y", "share": 25}, "added_cations_1e14_per_cm2": {"Ge": 5.44, "Y": 1.81}, "method": "Learned potentials made this structure. NEP89 quenched the two films, and PET-MAD relaxed them, and then, with every mass set to 25 u, melted the middle of the stack at 5000 K, held it at 3200 K for 4.5 ps, cooled it to 1400 K in 9 ps and then to 100 K, and relaxed it. r²SCAN at 500 eV (PAW, Γ point, dipole correction) then relaxed it for up to 12 steps, towards 0.12 eV/Å. Atoms tagged 0 stayed where the potentials put them, and those tagged 2 moved as one body. The undoped stacks' and crystalline oxides' values were calculated beforehand in the DFT code, with the same PAW files. A threshold shift is the vacuum step of a blank, which is the same stack with a layer of HfO₂, less this stack's.", "check_against_measurements": "This method missed its check: for six elements, differences between mean shifts were 0.32 V off, where 0.25 was allowed and predicting no change gives 0.44. That supports a large change's direction, and not its size. The other quantities are unchecked. No measured shift was compared for Ge. Measured with Y alone, in other stacks: −0.14 V for 0.1 nm of its oxide, and −0.22 V for 0.7 nm (Zheng et al., IEEE Transactions on Electron Devices, 2022).", "limits": "There is no silicon channel, gate metal or fixed charge, and the layer was put at the interface by hand. The potentials have no explicit long-range electrostatics. PET-MAD's energies favour large dipoles more than r²SCAN's do, so it probably exaggerates differences between layers. The slab's free faces can set its gap. The melt's height is fixed by an assumed volume for each oxide, which the added thickness mostly repeats.", "note": "This is one small glass. Its step scatters from glass to glass by 0.6 to 1.2 V, depending on the layer, so only the mean of many is a prediction. A state's shares are as the DFT code divides it among the atoms, and another division would give other shares.", "zero_of_the_shifts": "The blank only adds HfO₂ to HfO₂, which should shift nothing, yet its vacuum step lies 0.26 ± 0.05 V from that of the stack with no layer, for an unknown cause. So the zero of these shifts is unsure by about that much, and those from the blank were mostly more negative than the measured ones. This layer's mean shift is negative from the blank and positive from the stack with no layer, so the calculation doesn't show which way it moves a threshold.", "threshold_shift_of_all_cells_V": {"mean": -0.084, "standard_error": 0.071, "cells": 126, "mean_from_the_stack_with_no_layer": 0.177}, "r2SCAN": {"vacuum_step_hafnia_less_silica_eV": -0.294, "slab_gap_eV": 3.24, "highest_filled_state_shares": {"O": 0.95, "Si": 0.0, "Hf": 0.05, "Ge": 0.0, "Y": 0.0}, "lowest_empty_state_shares": {"O": 0.58, "Si": 0.03, "Hf": 0.09, "Ge": 0.29, "Y": 0.01}, "threshold_shift_V": -1.199, "largest_force_left_eV_per_angstrom": 0.107, "dopants": {"Ge": {"effective_coordination_number": 4.11, "oxygen_bond_angstrom": 1.771, "share_of_its_oxygens_on_Si": 0.32, "share_of_its_oxygens_on_Hf": 0.59}, "Y": {"effective_coordination_number": 4.97, "oxygen_bond_angstrom": 2.259, "share_of_its_oxygens_on_Si": 0.27, "share_of_its_oxygens_on_Hf": 0.73}}, "Si_O_Si_bridges": 42, "oxygens_on_one_Si": 12, "O_O_bonds": 0}, "HSE06_on_that_structure": {"vacuum_step_hafnia_less_silica_eV": -0.331, "slab_gap_eV": 4.305}, "structure_from_the_learned_potentials": {"cell_angstrom": [10.5, 10.5, 29.0], "elements": "O Si Si O O Si Si O O Si O O Si O O O O O Si O O O O O O O O O Si O O Si O O O Si Si O O O Si O O O Si O O Si O O Si Si Si O Si O O O O Si O O Si Si Si O Si Si O O O O Hf Hf O Hf Hf O O O Hf Hf O O O O O O O O O O Hf O O O Hf Hf Hf O O O O O O Hf O Hf O O O O O O O O O Hf Hf Hf O O O Hf O O O Hf O O Hf Hf Hf O O Hf O O Hf O O Hf O Hf O O O Ge O O Ge O O O Ge Ge O O O Y O O Ge Y O Ge O", "tags": "10001011111010010011000010101010111011110000100001011100011010100010011012111211221212221212222112122111222112121122222121111112121121222211112211111111111111111111111", "positions_angstrom": [[10.253, 0.09, 9.896], [2.773, 7.508, 6.027], [5.548, 6.995, 6.831], [3.584, 1.217, 7.772], [2.342, 2.089, 9.914], [3.217, 6.475, 8.537], [10.295, 5.152, 10.543], [2.618, 3.065, 12.307], [3.275, 10.005, 9.9], [8.656, 10.247, 16.509], [8.167, 2.399, 9.417], [2.497, 7.604, 7.626], [2.233, 1.572, 12.855], [8.548, 8.969, 5.869], [0.393, 4.509, 6.605], [10.452, 9.169, 12.226], [6.854, 7.806, 7.343], [10.115, 5.268, 8.968], [3.533, 1.084, 9.382], [3.531, 0.668, 12.404], [9.142, 8.653, 8.439], [6.147, 5.694, 6.069], [2.276, 0.732, 5.639], [8.913, 0.657, 7.406], [1.276, 4.538, 10.729], [10.33, 0.14, 5.262], [0.84, 1.104, 12.144], [8.212, 4.478, 7.313], [10.226, 0.129, 11.531], [4.796, 1.503, 5.489], [9.132, 4.177, 11.086], [2.027, 4.667, 6.559], [3.17, 7.109, 10.021], [8.679, 0.505, 11.862], [4.929, 1.926, 9.774], [0.05, 9.358, 8.859], [5.206, 3.542, 9.47], [8.559, 0.352, 18.112], [7.833, 8.551, 11.384], [2.604, 8.382, 12.08], [6.69, 4.342, 6.77], [7.545, 0.778, 5.145], [4.416, 7.71, 5.875], [2.776, 3.269, 6.149], [7.442, 10.15, 11.202], [5.593, 3.934, 7.912], [2.401, 5.958, 5.591], [9.656, 5.201, 7.421], [9.346, 6.672, 6.81], [6.085, 10.464, 12.054], [8.824, 0.057, 5.874], [2.516, 3.501, 10.744], [2.557, 8.567, 10.437], [1.069, 8.488, 9.78], [1.202, 10.078, 5.967], [2.55, 5.073, 8.047], [4.798, 6.534, 8.191], [10.081, 6.584, 11.242], [3.866, 4.226, 10.136], [6.364, 1.635, 5.902], [6.478, 4.141, 10.284], [6.475, 1.238, 7.485], [7.816, 3.338, 10.715], [3.366, 1.736, 6.256], [7.773, 1.135, 8.468], [0.888, 9.844, 7.557], [4.981, 0.477, 13.126], [8.456, 7.984, 7.135], [6.737, 3.186, 5.658], [4.786, 10.153, 14.482], [7.322, 0.019, 9.62], [1.851, 8.677, 5.373], [4.802, 3.037, 19.579], [4.627, 2.204, 23.429], [6.143, 9.871, 20.085], [1.243, 3.313, 19.669], [3.114, 5.89, 18.608], [2.876, 1.055, 23.853], [2.983, 0.227, 16.509], [1.812, 8.555, 14.806], [2.874, 10.121, 22.325], [6.379, 10.12, 22.324], [2.906, 2.294, 19.559], [4.627, 3.457, 21.847], [3.692, 4.335, 15.147], [6.379, 8.747, 23.794], [9.877, 8.746, 23.805], [8.138, 8.709, 21.842], [9.607, 0.91, 15.807], [2.875, 6.308, 23.854], [8.501, 3.819, 17.864], [4.627, 0.732, 22.038], [9.874, 4.866, 22.33], [8.126, 5.984, 22.034], [6.378, 1.055, 23.852], [2.906, 9.924, 20.21], [1.126, 8.889, 19.699], [4.626, 7.454, 23.426], [1.747, 4.745, 15.968], [1.119, 8.708, 21.842], [8.129, 3.459, 21.845], [10.001, 10.006, 20.237], [6.642, 1.949, 19.668], [7.562, 3.09, 15.038], [1.126, 0.735, 22.036], [2.873, 4.868, 22.332], [4.625, 5.982, 22.039], [4.482, 8.742, 19.747], [9.808, 4.722, 20.086], [6.378, 3.496, 23.8], [0.178, 3.561, 15.383], [8.129, 0.735, 22.034], [2.835, 4.706, 20.216], [10.494, 7.427, 19.0], [1.126, 3.457, 21.85], [2.872, 8.747, 23.793], [6.376, 6.306, 23.852], [8.129, 2.202, 23.427], [6.376, 4.868, 22.329], [8.088, 3.342, 19.821], [4.628, 8.707, 21.842], [4.149, 7.101, 14.15], [6.416, 4.481, 20.143], [10.469, 7.557, 15.161], [7.715, 6.303, 18.199], [2.691, 7.564, 19.486], [0.836, 10.294, 18.109], [8.128, 7.454, 23.425], [5.114, 1.827, 17.777], [9.872, 3.494, 23.803], [1.313, 1.205, 16.389], [6.335, 0.325, 18.295], [1.123, 7.455, 23.426], [0.186, 2.195, 17.856], [9.873, 6.303, 23.854], [9.877, 10.116, 22.327], [9.876, 1.051, 23.855], [1.124, 5.983, 22.038], [9.124, 2.888, 16.225], [9.882, 2.136, 20.119], [4.901, 9.414, 17.873], [9.683, 5.835, 18.344], [2.876, 3.497, 23.805], [1.126, 2.201, 23.432], [5.34, 2.013, 13.755], [9.135, 7.326, 13.75], [2.79, 6.416, 16.7], [4.857, 5.586, 14.84], [5.012, 6.892, 18.91], [1.416, 6.128, 14.091], [10.076, 0.779, 18.988], [9.425, 8.873, 16.233], [2.079, 1.543, 14.443], [10.358, 6.032, 16.375], [6.072, 5.866, 17.947], [2.483, 7.438, 13.56], [2.388, 2.881, 16.681], [4.8, 4.536, 18.108], [1.256, 4.791, 18.149], [4.183, 1.996, 15.817], [5.752, 6.28, 16.201], [7.068, 10.34, 16.352], [9.281, 7.858, 12.111], [3.904, 8.867, 15.968], [7.39, 2.713, 12.156], [6.615, 3.254, 13.598], [5.933, 4.871, 13.621]]}, "structure_after_r2SCAN": {"cell_angstrom": [10.5, 10.5, 29.0], "elements": "O Si Si O O Si Si O O Si O O Si O O O O O Si O O O O O O O O O Si O O Si O O O Si Si O O O Si O O O Si O O Si O O Si Si Si O Si O O O O Si O O Si Si Si O Si Si O O O O Hf Hf O Hf Hf O O O Hf Hf O O O O O O O O O O Hf O O O Hf Hf Hf O O O O O O Hf O Hf O O O O O O O O O Hf Hf Hf O O O Hf O O O Hf O O Hf Hf Hf O O Hf O O Hf O O Hf O Hf O O O Ge O O Ge O O O Ge Ge O O O Y O O Ge Y O Ge O", "tags": "10001011111010010011000010101010111011110000100001011100011010100010011012111211221212221212222112122111222112121122222121111112121121222211112211111111111111111111111", "positions_angstrom": [[10.246, 0.083, 9.888], [2.773, 7.508, 6.027], [5.548, 6.995, 6.831], [3.584, 1.217, 7.772], [2.362, 2.165, 9.873], [3.217, 6.475, 8.537], [10.321, 5.181, 10.537], [2.603, 3.123, 12.269], [3.281, 10.049, 9.835], [8.778, 10.502, 16.281], [8.192, 2.408, 9.384], [2.497, 7.604, 7.626], [2.267, 1.602, 12.757], [8.548, 8.969, 5.869], [0.393, 4.509, 6.605], [10.448, 9.155, 12.236], [6.854, 7.806, 7.343], [10.115, 5.268, 8.968], [3.546, 1.131, 9.38], [3.589, 0.765, 12.265], [9.142, 8.653, 8.439], [6.147, 5.694, 6.069], [2.276, 0.732, 5.639], [8.913, 0.657, 7.406], [1.323, 4.626, 10.698], [10.33, 0.14, 5.262], [0.882, 1.094, 12.068], [8.212, 4.478, 7.313], [10.244, 0.115, 11.525], [4.796, 1.503, 5.489], [9.19, 4.17, 11.072], [2.027, 4.667, 6.559], [3.18, 7.137, 10.008], [8.702, 0.496, 11.859], [4.945, 1.964, 9.769], [0.05, 9.358, 8.859], [5.236, 3.574, 9.479], [8.705, 0.57, 17.903], [7.828, 8.565, 11.337], [2.681, 8.539, 12.01], [6.69, 4.342, 6.77], [7.545, 0.778, 5.145], [4.416, 7.71, 5.875], [2.776, 3.269, 6.149], [7.461, 10.165, 11.184], [5.593, 3.934, 7.912], [2.401, 5.958, 5.591], [9.656, 5.201, 7.421], [9.346, 6.672, 6.81], [6.106, 10.512, 11.996], [8.824, 0.057, 5.874], [2.538, 3.569, 10.716], [2.587, 8.618, 10.386], [1.086, 8.501, 9.765], [1.202, 10.078, 5.967], [2.55, 5.073, 8.047], [4.798, 6.534, 8.191], [10.061, 6.621, 11.18], [3.909, 4.282, 10.139], [6.364, 1.635, 5.902], [6.529, 4.17, 10.256], [6.475, 1.238, 7.485], [7.866, 3.355, 10.68], [3.366, 1.736, 6.256], [7.773, 1.135, 8.468], [0.888, 9.844, 7.557], [5.018, 0.597, 13.036], [8.456, 7.984, 7.135], [6.737, 3.186, 5.658], [4.815, 10.31, 14.403], [7.334, 0.028, 9.604], [1.851, 8.677, 5.373], [4.965, 3.276, 19.399], [4.8, 2.479, 23.225], [6.314, 10.143, 19.894], [1.393, 3.578, 19.483], [3.276, 6.125, 18.374], [3.049, 1.33, 23.649], [3.114, 0.379, 16.449], [1.925, 8.718, 14.699], [3.047, 10.396, 22.122], [6.553, 10.395, 22.12], [3.055, 2.572, 19.373], [4.8, 3.732, 21.643], [3.824, 4.497, 14.977], [6.552, 9.022, 23.59], [10.05, 9.021, 23.601], [8.311, 8.984, 21.638], [9.758, 1.138, 15.597], [3.048, 6.583, 23.65], [8.675, 4.096, 17.677], [4.8, 1.007, 21.834], [10.048, 5.141, 22.126], [8.3, 6.26, 21.83], [6.551, 1.33, 23.648], [3.089, 10.168, 20.019], [1.304, 9.15, 19.517], [4.8, 7.729, 23.222], [1.867, 4.929, 15.772], [1.292, 8.983, 21.638], [8.302, 3.734, 21.641], [10.152, 10.26, 20.047], [6.824, 2.213, 19.473], [7.595, 3.197, 14.965], [1.299, 1.01, 21.833], [3.047, 5.142, 22.128], [4.799, 6.257, 21.835], [4.669, 8.982, 19.548], [9.993, 4.976, 19.893], [6.552, 3.771, 23.596], [0.224, 3.889, 15.142], [8.302, 1.01, 21.83], [2.971, 5.003, 20.014], [10.667, 7.666, 18.869], [1.299, 3.732, 21.646], [3.046, 9.022, 23.59], [6.55, 6.582, 23.648], [8.302, 2.477, 23.223], [6.55, 5.143, 22.125], [8.261, 3.592, 19.626], [4.801, 8.982, 21.638], [4.286, 7.257, 14.005], [6.591, 4.76, 19.902], [10.552, 7.753, 14.976], [7.884, 6.583, 18.017], [2.87, 7.912, 19.032], [0.95, 10.51, 17.932], [8.302, 7.729, 23.221], [5.233, 2.041, 17.644], [10.046, 3.769, 23.6], [1.431, 1.325, 16.258], [6.508, 0.571, 18.11], [1.296, 7.73, 23.222], [0.283, 2.418, 17.641], [10.047, 6.578, 23.65], [10.05, 10.391, 22.123], [10.05, 1.326, 23.651], [1.298, 6.258, 21.834], [9.265, 3.122, 16.053], [10.041, 2.387, 19.928], [5.127, 9.63, 17.683], [9.842, 6.105, 18.175], [3.05, 3.772, 23.601], [1.299, 2.476, 23.228], [5.368, 2.146, 13.618], [9.109, 7.313, 13.702], [2.974, 6.605, 16.454], [4.998, 5.751, 14.715], [5.184, 7.103, 18.757], [1.505, 6.296, 13.916], [10.199, 1.019, 18.801], [9.523, 9.115, 15.998], [2.132, 1.549, 14.331], [10.542, 6.311, 16.243], [6.253, 6.06, 17.822], [2.608, 7.591, 13.479], [2.464, 3.039, 16.452], [4.941, 4.751, 17.92], [1.437, 5.005, 17.93], [4.286, 2.128, 15.704], [5.92, 6.438, 16.056], [7.197, 10.652, 16.12], [9.249, 7.856, 12.08], [3.992, 8.991, 15.9], [7.447, 2.72, 12.107], [6.675, 3.361, 13.517], [6.065, 5.005, 13.488]]}, "run_times": ["melt and quench of 2 cells with the learned potential PET-MAD, 64 runs (167 atoms): 2,322 to 6,673 s each on 4 vCPUs (AMD EPYC, Intel Xeon).", "r²SCAN relaxation, 127 runs (167 atoms): 107 to 737 s each on 16 vCPUs (AMD EPYC, Intel Xeon).", "HSE06 single point, 4 runs (167 atoms): 471 to 529 s each on 16 vCPUs (AMD EPYC)."]}